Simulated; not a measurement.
{"formula": "PrP5", "space_group": "P2_1/m", "property": "Seebeck coefficient against doping and temperature", "of": {"carriers": "electrons"}, "method": {"name": "Boltzmann equation at a constant relaxation time, on HSE06's bands without spin–orbit coupling, as our own script fitted them to its levels and r²SCAN's", "program": "Our DFT code and BoltzTraP2 26.3.1", "known_error": "In our tests on five undoped semimetals at 300 K, it had the wrong sign in two, and missed the measured coefficients by 8 to 79 μV/K, while it gave another, Fe₂VAl, a false gap of about 1 eV. In later tests with our DFT code on ScAs and WSi₂, whose bands overlap by over 1 eV, it had the right signs, and missed their small coefficients by up to 7 μV/K. In our tests on 16 doped crystals with gaps under 1 eV in r²SCAN, it missed 66 measured coefficients by 20 μV/K in the median, and nine in ten by under 70. Those tests were with spin–orbit coupling."}, "notes": ["BoltzTraP2 interpolated the bands from 286 k-points that symmetry leaves distinct, and misses further points near the edges by about 2 meV.", "The undoped values hang on the gap, and the coefficient above all on the assumption that electrons and holes have the same relaxation time. At 300 K they hold only for a perfect crystal, since a real one's defects can outnumber so few carriers.", "Each mass is that of one parabolic band with as many electrons and the same conductivity or Seebeck coefficient. Those are of the electrons alone, and count the undoped crystal's own among them.", "The values without an axis are for grains of all orientations side by side. In so low a symmetry the axes are the conductivity's principal ones, which are found anew at each doping and temperature.", "While one sign of carrier conducts, the coefficient depends on how the relaxation time changes with energy, and not on its length. The second set of values has scattering in proportion to the density of states, which in doped crystals missed measurements by more, nearly always falling short, and sometimes had the wrong sign.", "Doping only moves the Fermi level in the static crystal's bands, which is crude at 10²¹ per cm³. Phonon drag and polarons are left out, and whether the crystal can be so doped or so heated isn't calculated.", "The remaining notes are on the crystal's structure and ground state.", "Pr is calculated as trivalent, with its 4f electrons held in the core, so their moment and levels are left out. Its PAW file is pslibrary's, regenerated with an added f projector that was set by agreement with VASP."], "caution": "Some of these results are doubtful; see the notes after them.", "values": {"net_doping_per_cm3": [1e+18, 1e+19, 1e+20, 1e+21], "seebeck_coefficient_microvolt_per_K": {"300 K": [-410, -217, -66, null], "600 K": [-450, -299, -126, null], "900 K": [-176, -317, -173, null]}, "seebeck_coefficient_with_scattering_by_density_of_states_microvolt_per_K": {"300 K": [-369, -182, -41, null], "600 K": [-430, -256, -84, null], "900 K": [-295, -285, -118, null]}, "seebeck_coefficient_by_axis_microvolt_per_K": {"best conducting": {"300 K": [-406, -214, -66, null], "600 K": [-460, -296, -124, null], "900 K": [-160, -320, -170, null]}, "second": {"300 K": [-409, -216, -65, null], "600 K": [-446, -296, -121, null], "900 K": [-306, -314, -161, null]}, "third": {"300 K": [-424, -229, -70, null], "600 K": [-430, -313, -140, null], "900 K": [-58, -313, -195, null]}}, "conductivity_over_relaxation_time_1e18_per_ohm_m_s": {"300 K": [0.061, 0.61, 5.9, null], "600 K": [0.066, 0.6, 5.9, null], "900 K": [0.26, 0.64, 5.7, null]}, "conductivity_over_relaxation_time_by_axis_1e18_per_ohm_m_s": {"best conducting": {"300 K": [0.091, 0.9, 8.5, null], "600 K": [0.094, 0.87, 8.3, null], "900 K": [0.37, 0.91, 8.1, null]}, "second": {"300 K": [0.06, 0.6, 5.7, null], "600 K": [0.064, 0.58, 5.6, null], "900 K": [0.23, 0.61, 5.3, null]}, "third": {"300 K": [0.031, 0.32, 3.6, null], "600 K": [0.038, 0.35, 3.6, null], "900 K": [0.2, 0.41, 3.8, null]}}, "undoped_seebeck_coefficient_microvolt_per_K": {"300 K": -176, "600 K": -131, "900 K": -114}, "undoped_seebeck_coefficient_with_scattering_by_density_of_states_microvolt_per_K": {"300 K": -456, "600 K": -335, "900 K": -274}, "undoped_seebeck_coefficient_by_axis_microvolt_per_K": {"best conducting": {"300 K": -55, "600 K": -75, "900 K": -82}, "second": {"300 K": -654, "600 K": -395, "900 K": -299}, "third": {"300 K": 176, "600 K": 61, "900 K": 20}}, "undoped_conductivity_over_relaxation_time_1e18_per_ohm_m_s": {"300 K": 5.1e-05, "600 K": 0.024, "900 K": 0.24}, "undoped_conductivity_over_relaxation_time_by_axis_1e18_per_ohm_m_s": {"best conducting": {"300 K": 7.3e-05, "600 K": 0.034, "900 K": 0.35}, "second": {"300 K": 4.5e-05, "600 K": 0.02, "900 K": 0.2}, "third": {"300 K": 3.6e-05, "600 K": 0.018, "900 K": 0.19}}, "undoped_carriers_of_each_sign_per_cm3": {"300 K": 500000000000000.0, "600 K": 2.5e+17, "900 K": 2.8e+18}, "fermi_level_above_the_conduction_band_bottom_eV": {"300 K": [-0.06, 0.01, 0.15, null], "600 K": [-0.17, -0.05, 0.13, null], "900 K": [-0.21, -0.12, 0.1, null]}, "conductivity_mass_in_electron_masses": {"300 K": [0.47, 0.46, 0.47, null], "600 K": [0.47, 0.47, 0.48, null], "900 K": [0.48, 0.48, 0.49, null]}, "seebeck_mass_in_electron_masses": {"300 K": [0.52, 0.52, 0.49, null], "600 K": [0.51, 0.51, 0.52, null], "900 K": [0.52, 0.53, 0.54, null]}, "highest_power_factor_over_relaxation_time_1e10_W_per_m_K2_s": {"300 K": 3.3, "600 K": 9.8, "900 K": 19}, "doping_at_that_power_factor_per_cm3": {"300 K": 3e+19, "600 K": 3e+20, "900 K": 3e+20}, "seebeck_coefficient_at_that_power_factor_microvolt_per_K": {"300 K": -142, "600 K": -75, "900 K": -111}, "with_a_coefficient_of_at_least_100_microvolt_per_K": {"highest_power_factor_over_relaxation_time_1e10_W_per_m_K2_s": {"600 K": 9.4}, "doping_at_that_power_factor_per_cm3": {"600 K": 2e+20}, "seebeck_coefficient_at_that_power_factor_microvolt_per_K": {"600 K": -102}}, "gap_of_these_bands_eV": 0.53}, "structure": {"cell": {"a": 5.089, "b": 9.616, "c": 5.498, "beta": 102.16}, "sites": [["Pr", "2e", 0.0092, 0.25, 0.3495], ["P", "2e", 0.2954, 0.25, 0.9026], ["P", "4f", 0.2964, 0.5305, 0.4009], ["P", "4f", 0.3862, 0.5897, 0.0489]], "relaxed_in": "r²SCAN", "starting_structure": "a calculated one from the Materials Project"}, "ground_state": {"method": "r²SCAN", "program": "our DFT code", "energy_above_hull_meV_per_atom": 0, "magnetic_order_without_4f_moments": "none"}, "notes_on_the_results": {"notes": ["The bands are r²SCAN's, corrected by a fit to HSE06's own levels at 64 k-points. Near the edges the fit misses a point that is left out of it by about 2 meV, on average.", "The bands have a gap of 0.53 eV, against a gap of 0.16 eV in r²SCAN. The 4f electrons of Pr are held in the core. That leaves out their moments, which would scatter the carriers, and their levels, which may lie in the gap and trap them.", "Within 0.3 eV of their bottom, the conduction bands have minima at the zone-boundary point k = (0, 0, 0.5) (one valley). Here k is in the reciprocal axes of the conventional cell. Valleys with a barrier of under 15 meV between them count as one.", "These bands leave out spin–orbit coupling, which our DFT code can't give with the PAW files that we made to hold 4f in the core. It would change the coefficient wherever it splits or moves a band's edge. In VASP's r²SCAN, the bands have a gap of 0.14 eV with it, and a gap of 0.15 eV without.", "The undoped crystal's own electrons and holes change the coefficient by 10 μV/K or more up to 10¹⁸ per cm³ at 600 K and up to 10¹⁹ at 900 K, and the second set's often at heavier doping and lower temperature too. Those values hang on the gap, and on giving electrons and holes the same relaxation time.", "A null Seebeck coefficient at one doping is where the Fermi level would lie over 0.5 eV beyond the gap, which wasn't calculated.", "The highest power factor is sought among the dopings of 10¹⁷ to 10²¹ per cm³ that give the coefficient the carriers' own sign, and leave the Fermi level within 0.5 eV of the gap. At 600 K its coefficient is under 100 μV/K in size, so the carriers' own conduction of heat would leave a poor thermoelectric.", "The remaining notes are on the crystal's structure and ground state.", "In r²SCAN, a gap as narrow as this crystal's is often half the real one, or less."]}, "run_times": {"this_property": ["Our DFT code, r²SCAN single point with band energies, 3 runs (12 atoms, 90 k-points): from 10 s (bands at 56 k-points) to 13 s (bands at 143 k-points) on 16 vCPUs (Intel Xeon), summing to 34 s.", "Our DFT code, r²SCAN single point with band energies, 3 runs (12 atoms, 90 k-points): from 19 s (bands at 16 k-points) to 22 s (bands at 22 k-points) on 4 vCPUs (Intel Xeon), summing to 60 s.", "Gaussian-process model of a hybrid's correction to the bands, 3 runs: 1 to 2 s each on 4 vCPUs (AMD EPYC), summing to 5 s.", "Our DFT code, HSE06 single point with band energies, 2 runs (12 atoms, 32 k-points, light settings): 2.7 min (bands at 20 k-points) and 6.2 min (bands at 28 k-points) on 16 vCPUs (Intel Xeon).", "BoltzTraP2, band interpolation and Boltzmann transport (12 atoms, 6 bands, 286 irreducible k-points): 5 s on 4 vCPUs (AMD EPYC).", "BoltzTraP2, band interpolation and search for valleys (12 atoms, 6 bands, 286 irreducible k-points): 3 s on 4 vCPUs (AMD EPYC).", "Together these used 2.6 vCPU-hours."]}}